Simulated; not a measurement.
{"material": "K(110) on LaB₆(111) (calcium hexaboride structure)", "family": "metal films on borides", "design": {"metal": "K(110)", "substrate": "LaB6(111)"}, "interface": "K(110) on LaB₆(111) (calcium hexaboride structure)", "metal_structure": "bcc", "model": "A clean film on a clean face, at 0 K. It is strained to a common cell with at least six of its atoms to a layer, and never to a smaller one or a multiple of that, even where the two lattices match, so it usually meets the face at many different sites. The work of adhesion is the work to part them, or twice the metal's surface energy if that is less. The contact angle follows from it by the Young–Dupré equation.", "method": "r²SCAN+rVV10 with PAW at 450 eV, in the DFT code. The learned potential PET-MAD searched for the face's reconstruction and the film's placing, and DFT relaxed the lowest that it found, with the ceramic's lower half held and the film's outer layers rigid. There is no dipole correction. Each material's crystal and surface energy, and an insulator's band edges, were calculated once beforehand, and aren't among this design's timed runs.", "check_against_measurements": {"summary": "The work of adhesion was compared with published wetting, mostly read at second hand (Samsonov 1973, Passerone 2006 and 2007, and others). Nearly all is of liquid drops, whose works were divided by 0.78, the median ratio of the liquids' measured tensions to the calculated surface energies. On 18 pairs, changes were 1.21 J/m² off, against 1.36 for predicting none. All 18 were calculated to wet fully, though 13 were measured at over 90°, perhaps on oxidised faces. Each value is then twice the metal's surface energy, whatever the substrate. With one disputed pair, Cu on TiB₂, the method is no better than predicting no change. The height is unchecked. Those pairs are all on TiB₂, ZrB₂ and HfB₂, so the other borides are unchecked, as are films of Sb, Bi and compounds.", "properties": {"work of adhesion": {"bar": "missed, with an error in a change of 1.21 J/m² where at most 0.45 was allowed, and 55% of signs right where 80% were needed", "least_change_taken_as_resolved": "1.3 J/m²"}}}, "known_limit": "The work to part is the strained film's, while the metal's surface energy is the unstrained one. The contact angle, the cap on the work of adhesion and any interface energy therefore mix the two, and may be biased where the strain changes the film's area by over 5%, as it does in this cell. The size of that bias wasn't calculated.", "caution": "Some of these results are doubtful; see the notes after them.", "work_of_adhesion_J_per_m2": 0.26, "work_to_part_J_per_m2": 0.77, "work_to_part_before_sides_relax_J_per_m2": 0.94, "work_to_part_by_PET_MAD_J_per_m2": 0.64, "given_back_as_sides_relax_J_per_m2": {"film": 0.14, "ceramic": 0.03}, "contact_angle_degrees": 0, "metal_surface_energy_J_per_m2": 0.13, "ceramic_surface_energy_mean_of_both_faces_J_per_m2": 1.83, "first_layer_above_highest_ceramic_atom_angstrom": 2.47, "first_layer_to_nearest_ceramic_atom": {"K–B": {"least_angstrom": 2.9, "mean_angstrom": 3.04, "film_atoms": 8, "film_atoms_near_the_least": 8, "near_means_within_angstrom": 0.35}, "K–La": {"least_angstrom": 3.9, "mean_angstrom": 4.38, "film_atoms": 8, "film_atoms_near_the_least": 5, "near_means_within_angstrom": 0.35}}, "in_the_top_angstrom_of_a_cell_of_the_bare_face": "6 B and 1 La", "area_angstrom2": 148.9, "film_principal_strains": [-0.0223, -0.042], "angle_as_laid_between_film_shortest_in_plane_bond_and_face_shortest_repeat_degrees": 25.3, "k_mesh": [3, 2, 1], "crystals": ["LaB₆ is indexed in Pm-3m, with a = 4.147 Å, as DFT relaxed it. It started from the Crystallography Open Database's entry 2104747, which PET-MAD relaxed first."], "structure_relaxed_by_PET_MAD": {"cell_angstrom": [[8.797, 5.079, 0.0], [-2.932, 15.236, 0.0], [0.0, 0.0, 33.02]], "elements": ["B", "B", "B", "B", "B", "B", "B", "B", "B", "B", "B", "B", "B", "B", "B", "La", "La", "La", "La", "La", "B", "B", "B", "B", "B", "B", "B", "B", "B", "B", "B", "B", "B", "B", "B", "B", "B", "B", "B", "B", "B", "B", "B", "B", "B", "B", "B", "B", "B", "B", "La", "La", "La", "La", "La", "B", "B", "B", "B", "B", "B", "B", "B", "B", "B", "B", "B", "B", "B", "B", "B", "B", "B", "B", "B", "B", "B", "B", "B", "B", "B", "B", "B", "B", "B", "La", "La", "La", "La", "La", "B", "B", "B", "B", "B", "B", "B", "B", "B", "B", "B", "B", "B", "B", "B", "B", "B", "B", "B", "B", "B", "B", "B", "B", "B", "B", "B", "B", "B", "B", "La", "La", "La", "La", "La", "B", "B", "B", "B", "B", "B", "B", "B", "B", "B", "B", "B", "B", "B", "B", "K", "K", "K", "K", "K", "K", "K", "K", "K", "K", "K", "K", "K", "K", "K", "K", "K", "K", "K", "K", "K", "K", "K", "K", "K", "K", "K", "K", "K", "K", "K", "K"], "positions_angstrom": [[3.741, 14.77, 5.5], [-2.124, 14.77, 5.5], [3.741, 4.613, 5.5], [6.673, 9.692, 5.5], [0.809, 9.692, 5.5], [5.865, 11.091, 5.501], [0.0, 11.091, 5.501], [2.933, 16.17, 5.501], [0.0, 0.933, 5.501], [2.933, 6.012, 5.501], [-0.808, 9.691, 5.502], [2.125, 14.77, 5.502], [5.057, 19.848, 5.502], [2.125, 4.612, 5.502], [5.057, 9.691, 5.502], [2.932, 11.85, 5.956], [5.864, 16.929, 5.956], [2.932, 1.693, 5.956], [5.864, 6.772, 5.956], [-0.0, 6.772, 5.956], [4.993, 14.047, 6.272], [-0.872, 14.047, 6.272], [4.993, 3.889, 6.272], [7.925, 8.968, 6.272], [2.061, 8.968, 6.272], [5.864, 12.537, 6.272], [-0.0, 12.537, 6.272], [2.932, 17.616, 6.272], [-0.0, 2.379, 6.272], [2.932, 7.458, 6.272], [6.736, 14.047, 6.273], [0.872, 14.047, 6.273], [6.736, 3.889, 6.273], [0.872, 3.889, 6.273], [3.804, 8.968, 6.273], [6.746, 13.034, 7.732], [0.881, 13.034, 7.732], [3.814, 18.113, 7.732], [0.881, 2.876, 7.732], [3.814, 7.955, 7.732], [5.864, 14.561, 7.731], [-0.0, 14.561, 7.731], [5.864, 4.404, 7.731], [-0.0, 4.404, 7.731], [2.932, 9.483, 7.731], [4.982, 13.034, 7.731], [-0.882, 13.034, 7.731], [4.982, 2.877, 7.731], [7.914, 7.955, 7.731], [2.05, 7.955, 7.731], [0.002, 10.155, 8.316], [2.934, 15.234, 8.316], [-2.93, 15.234, 8.316], [2.934, 5.076, 8.316], [5.866, 10.155, 8.316], [2.052, 12.358, 8.723], [4.984, 17.437, 8.723], [2.052, 2.201, 8.723], [4.984, 7.28, 8.723], [-0.88, 7.28, 8.723], [2.932, 10.834, 8.723], [5.864, 15.913, 8.723], [-0.0, 15.913, 8.723], [5.864, 5.756, 8.723], [-0.0, 5.756, 8.723], [3.812, 12.358, 8.723], [-2.052, 12.358, 8.723], [3.812, 2.201, 8.723], [6.744, 7.28, 8.723], [0.88, 7.28, 8.723], [3.812, 11.341, 10.175], [-2.049, 11.342, 10.171], [0.879, 16.42, 10.178], [6.745, 6.265, 10.175], [0.878, 6.264, 10.178], [2.932, 12.866, 10.179], [5.866, 17.949, 10.172], [2.931, 2.71, 10.175], [5.864, 7.787, 10.177], [0.001, 7.787, 10.176], [2.056, 11.341, 10.178], [4.985, 16.418, 10.174], [2.055, 1.185, 10.178], [4.985, 6.263, 10.174], [-0.879, 6.261, 10.175], [5.871, 13.533, 10.646], [0.009, 13.537, 10.671], [2.938, 18.613, 10.643], [0.01, 3.379, 10.685], [2.938, 8.463, 10.688], [4.991, 10.657, 11.159], [-0.862, 10.662, 11.156], [2.06, 15.736, 11.166], [7.929, 5.59, 11.161], [2.06, 5.583, 11.166], [2.929, 14.227, 11.168], [5.87, 19.316, 11.157], [2.928, 4.072, 11.159], [5.863, 9.148, 11.167], [0.007, 9.15, 11.163], [0.878, 10.659, 11.168], [3.801, 15.735, 11.162], [-2.058, 15.745, 11.167], [3.801, 5.584, 11.157], [6.736, 10.655, 11.159], [3.796, 14.734, 12.642], [-2.066, 14.736, 12.646], [3.806, 4.572, 12.615], [6.732, 9.659, 12.646], [0.868, 9.651, 12.652], [5.864, 11.162, 12.62], [0.0, 11.155, 12.645], [2.934, 16.229, 12.642], [-0.001, 1.004, 12.651], [2.939, 6.076, 12.646], [-0.866, 9.656, 12.622], [2.064, 14.733, 12.655], [4.999, 19.817, 12.623], [2.069, 4.574, 12.645], [4.993, 9.66, 12.643], [2.911, 11.856, 12.922], [5.883, 16.943, 12.856], [-0.004, 16.902, 12.92], [5.869, 6.794, 12.91], [0.018, 6.758, 12.908], [5.048, 14.011, 13.416], [-0.828, 14.008, 13.448], [5.06, 3.844, 13.384], [7.976, 8.94, 13.452], [2.108, 8.925, 13.459], [5.868, 12.608, 13.395], [-0.005, 12.593, 13.445], [2.941, 17.676, 13.415], [-0.003, 2.44, 13.457], [2.942, 7.513, 13.452], [6.676, 14.016, 13.398], [0.812, 14.011, 13.439], [3.754, 19.082, 13.397], [0.823, 3.857, 13.452], [3.751, 8.938, 13.452], [8.442, 15.116, 15.509], [9.085, 18.821, 16.473], [9.135, 25.152, 15.441], [8.762, 28.604, 16.502], [14.577, 15.584, 15.452], [12.355, 20.674, 15.607], [5.559, 20.118, 15.517], [5.852, 23.888, 16.508], [6.346, 12.856, 19.27], [6.364, 17.18, 19.511], [7.118, 21.562, 19.996], [7.397, 26.222, 20.055], [10.54, 15.693, 19.99], [11.235, 20.017, 20.181], [11.404, 24.396, 19.302], [11.762, 28.788, 19.993], [8.599, 14.134, 23.771], [8.966, 18.577, 23.771], [9.332, 23.021, 23.771], [9.699, 27.465, 23.771], [12.998, 16.673, 23.771], [13.364, 21.117, 23.771], [4.934, 20.482, 23.771], [5.3, 24.926, 23.771], [6.4, 12.864, 27.52], [6.767, 17.308, 27.52], [7.133, 21.752, 27.52], [7.5, 26.196, 27.52], [10.798, 15.403, 27.52], [11.165, 19.847, 27.52], [11.531, 24.291, 27.52], [11.898, 28.735, 27.52]]}, "structure_relaxed_by_DFT": {"cell_angstrom": [[8.797, 5.079, 0.0], [-2.932, 15.236, 0.0], [0.0, 0.0, 33.02]], "elements": ["B", "B", "B", "B", "B", "B", "B", "B", "B", "B", "B", "B", "B", "B", "B", "La", "La", "La", "La", "La", "B", "B", "B", "B", "B", "B", "B", "B", "B", "B", "B", "B", "B", "B", "B", "B", "B", "B", "B", "B", "B", "B", "B", "B", "B", "B", "B", "B", "B", "B", "La", "La", "La", "La", "La", "B", "B", "B", "B", "B", "B", "B", "B", "B", "B", "B", "B", "B", "B", "B", "B", "B", "B", "B", "B", "B", "B", "B", "B", "B", "B", "B", "B", "B", "B", "La", "La", "La", "La", "La", "B", "B", "B", "B", "B", "B", "B", "B", "B", "B", "B", "B", "B", "B", "B", "B", "B", "B", "B", "B", "B", "B", "B", "B", "B", "B", "B", "B", "B", "B", "La", "La", "La", "La", "La", "B", "B", "B", "B", "B", "B", "B", "B", "B", "B", "B", "B", "B", "B", "B", "K", "K", "K", "K", "K", "K", "K", "K", "K", "K", "K", "K", "K", "K", "K", "K", "K", "K", "K", "K", "K", "K", "K", "K", "K", "K", "K", "K", "K", "K", "K", "K"], "positions_angstrom": [[3.741, 14.77, 5.5], [-2.124, 14.77, 5.5], [3.741, 4.613, 5.5], [6.673, 9.692, 5.5], [0.809, 9.692, 5.5], [5.865, 11.091, 5.501], [0.0, 11.091, 5.501], [2.933, 16.17, 5.501], [0.0, 0.933, 5.501], [2.933, 6.012, 5.501], [-0.808, 9.691, 5.502], [2.125, 14.77, 5.502], [5.057, 19.848, 5.502], [2.125, 4.612, 5.502], [5.057, 9.691, 5.502], [2.932, 11.85, 5.956], [5.864, 16.929, 5.956], [2.932, 1.693, 5.956], [5.864, 6.772, 5.956], [-0.0, 6.772, 5.956], [4.993, 14.047, 6.272], [-0.872, 14.047, 6.272], [4.993, 3.889, 6.272], [7.925, 8.968, 6.272], [2.061, 8.968, 6.272], [5.864, 12.537, 6.272], [-0.0, 12.537, 6.272], [2.932, 17.616, 6.272], [-0.0, 2.379, 6.272], [2.932, 7.458, 6.272], [6.736, 14.047, 6.273], [0.872, 14.047, 6.273], [6.736, 3.889, 6.273], [0.872, 3.889, 6.273], [3.804, 8.968, 6.273], [6.746, 13.034, 7.732], [0.881, 13.034, 7.732], [3.814, 18.113, 7.732], [0.881, 2.876, 7.732], [3.814, 7.955, 7.732], [5.864, 14.561, 7.731], [-0.0, 14.561, 7.731], [5.864, 4.404, 7.731], [-0.0, 4.404, 7.731], [2.932, 9.483, 7.731], [4.982, 13.034, 7.731], [-0.882, 13.034, 7.731], [4.982, 2.877, 7.731], [7.914, 7.955, 7.731], [2.05, 7.955, 7.731], [0.002, 10.155, 8.316], [2.934, 15.234, 8.316], [-2.93, 15.234, 8.316], [2.934, 5.076, 8.316], [5.866, 10.155, 8.316], [2.052, 12.358, 8.723], [4.984, 17.437, 8.723], [2.052, 2.201, 8.723], [4.984, 7.28, 8.723], [-0.88, 7.28, 8.723], [2.932, 10.834, 8.723], [5.864, 15.913, 8.723], [0.0, 15.913, 8.723], [5.864, 5.756, 8.723], [0.0, 5.756, 8.723], [3.812, 12.358, 8.723], [-2.052, 12.358, 8.723], [3.812, 2.201, 8.723], [6.744, 7.28, 8.723], [0.88, 7.28, 8.723], [3.818, 11.337, 10.164], [-2.045, 11.337, 10.161], [0.886, 16.416, 10.166], [6.75, 6.26, 10.164], [0.885, 6.258, 10.167], [2.931, 12.872, 10.166], [5.865, 17.952, 10.162], [2.932, 2.714, 10.164], [5.864, 7.793, 10.167], [0.001, 7.792, 10.165], [2.048, 11.338, 10.166], [4.978, 16.416, 10.162], [2.048, 1.181, 10.166], [4.978, 6.26, 10.163], [-0.885, 6.258, 10.164], [5.86, 13.542, 10.562], [-0.003, 13.54, 10.578], [2.928, 18.621, 10.562], [-0.001, 3.383, 10.582], [2.931, 8.462, 10.582], [4.98, 10.664, 11.152], [-0.878, 10.664, 11.148], [2.049, 15.743, 11.159], [7.915, 5.59, 11.153], [2.05, 5.585, 11.158], [2.932, 14.215, 11.159], [5.866, 19.298, 11.148], [2.931, 4.058, 11.152], [5.864, 9.138, 11.158], [0.005, 9.135, 11.153], [0.885, 10.663, 11.156], [3.813, 15.742, 11.154], [-2.049, 15.745, 11.156], [3.813, 5.587, 11.15], [6.747, 10.662, 11.15], [3.806, 14.732, 12.617], [-2.059, 14.728, 12.615], [3.814, 4.568, 12.598], [6.74, 9.657, 12.619], [0.874, 9.646, 12.619], [5.864, 11.174, 12.596], [-0.002, 11.165, 12.613], [2.934, 16.242, 12.615], [-0.004, 1.01, 12.618], [2.939, 6.085, 12.619], [-0.877, 9.65, 12.6], [2.056, 14.729, 12.62], [4.988, 19.806, 12.6], [2.062, 4.566, 12.617], [4.986, 9.658, 12.616], [2.913, 11.858, 12.866], [5.879, 16.935, 12.829], [-0.003, 16.909, 12.866], [5.861, 6.785, 12.864], [0.012, 6.76, 12.866], [5.048, 14.016, 13.42], [-0.822, 14.011, 13.435], [5.06, 3.848, 13.388], [7.982, 8.942, 13.437], [2.111, 8.931, 13.442], [5.864, 12.612, 13.388], [-0.003, 12.596, 13.432], [2.936, 17.677, 13.416], [-0.004, 2.439, 13.44], [2.941, 7.518, 13.436], [6.671, 14.018, 13.398], [0.813, 14.011, 13.43], [3.748, 19.082, 13.398], [0.822, 3.852, 13.44], [3.748, 8.941, 13.439], [8.406, 15.082, 15.538], [9.088, 18.8, 16.5], [9.169, 25.061, 15.518], [8.779, 28.626, 16.524], [14.544, 15.692, 15.508], [12.298, 20.641, 15.604], [5.522, 20.073, 15.54], [5.756, 23.785, 16.529], [6.337, 12.85, 19.395], [6.48, 17.259, 19.776], [7.208, 21.658, 19.988], [7.331, 26.276, 20.057], [10.661, 15.696, 19.983], [11.24, 19.996, 20.153], [11.379, 24.394, 19.405], [11.774, 28.707, 20.032], [8.586, 14.129, 23.741], [8.953, 18.572, 23.741], [9.319, 23.016, 23.741], [9.686, 27.46, 23.741], [12.985, 16.668, 23.741], [13.351, 21.112, 23.741], [4.921, 20.477, 23.741], [5.288, 24.921, 23.741], [6.387, 12.859, 27.49], [6.754, 17.303, 27.49], [7.12, 21.747, 27.49], [7.487, 26.191, 27.49], [10.785, 15.398, 27.49], [11.152, 19.842, 27.49], [11.518, 24.286, 27.49], [11.885, 28.73, 27.49]]}, "work_of_adhesion_is_capped": "The calculated work to part is larger than the metal's own work of cohesion, so the work of adhesion is the latter. The work to part is the interface's, and a margin of under about 0.1 J/m² doesn't settle which would break first.", "notes_on_the_results": {"warnings": ["The first layer's atoms have moved sideways against one another by 1.3 Å in rms, so that layer has turned or rearranged under the rest of the film, and the results are for that structure. In PET-MAD this placing takes 0.64 J/m² to part, against a median of 0.64 for all 16."]}, "run_times": ["search of a film's placings with PET-MAD (172 atoms): 166 s on 16 vCPUs (AMD EPYC).", "r²SCAN+rVV10 relaxation of a slab, 5 runs (32 to 172 atoms): 62 to 510 s each on 16 vCPUs (AMD EPYC, Intel Xeon)."]}